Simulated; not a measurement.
{"formula": "C7H16ClNO4", "space_group": "P2_1", "property": "Bader charges", "method": {"name": "r²SCAN+rVV10, with Bader's analysis of the density", "program": "our DFT code", "known_error": "In our tests on over 100 crystals, our DFT code's and VASP's mean charges of an element differed by 0.01 e in the median, and by about 0.3 e at most, in perchlorates, where our DFT code's match a calculation with all the electrons."}, "notes": ["Sites are numbered by element in the order of the structure's list, and are given only where an element's atoms differ by 0.05 e or more.", "A Bader charge is not an oxidation state: in a salt it's usually smaller, and in an alloy it also counts how the atoms share the space.", "Our own script averages the atoms' charges, and gives any maximum of the density on a bond between two like atoms of a non-metal or metalloid to those atoms.", "The remaining notes are on the crystal's structure and ground state.", "In a crystal of molecules, the gap in r²SCAN+rVV10 was typically 35 to 45% narrower than by G₀W₀ in our tests."], "values": {"mean_charges_e": {"C": 0.38, "H": 0.25, "O": -1.19, "N": -1.12, "Cl": -0.75}, "charges_of_unlike_sites_e": {"C1": 0.28, "C2": 0.01, "C3": 0.27, "C4": 0.54, "C5": 0.5, "C6": 0.52, "C7": 0.53, "H1": 0.03, "H2": 0.05, "H3": 0.51, "H4": 0.06, "H5": 0.08, "H6": 0.48, "H7": 0.11, "H8": 0.02, "H9": 0.63, "H10": 0.04, "H11": 0.04, "H12": 0.02, "H13": 0.6, "H14": 0.06, "H15": 0.61, "H16": 0.64}, "mean_basin_volumes_Å3": {"C": 6.8, "H": 4.7, "O": 16.1, "N": 10.4, "Cl": 33.8}}, "structure": {"cell": {"a": 6.918, "b": 7.233, "c": 9.313, "beta": 91.79}, "sites": [["C", "2a", 0.0257, 0, 0.3098], ["C", "2a", 0.0583, 0.6871, 0.7336], ["C", "2a", 0.1368, 0.6994, 0.2061], ["C", "2a", 0.2253, 0.0216, 0.3832], ["C", "2a", 0.2708, 0.6799, 0.7754], ["C", "2a", 0.3307, 0.8376, 0.406], ["C", "2a", 0.3408, 0.7337, 0.2654], ["H", "2a", 0.0244, 0.2429, 0.1777], ["H", "2a", 0.0363, 0.7813, 0.6429], ["H", "2a", 0.0984, 0.3597, 0.8646], ["H", "2a", 0.0694, 0.4273, 0.617], ["H", "2a", 0.0512, 0.6218, 0.2822], ["H", "2a", 0.1161, 0.9523, 0.1019], ["H", "2a", 0.1413, 0.6256, 0.1044], ["H", "2a", 0.2489, 0.7531, 0.4812], ["H", "2a", 0.3037, 0.1951, 0.5345], ["H", "2a", 0.3146, 0.1095, 0.3152], ["H", "2a", 0.3206, 0.8182, 0.8049], ["H", "2a", 0.354, 0.6288, 0.6852], ["H", "2a", 0.4261, 0.5669, 0.9339], ["H", "2a", 0.4223, 0.8158, 0.1888], ["H", "2a", 0.4694, 0.0512, 0.7893], ["H", "2a", 0.4824, 0.4388, 0.4478], ["O", "2a", 0.1966, 0.108, 0.5171], ["O", "2a", 0.2936, 0.5578, 0.8949], ["O", "2a", 0.4348, 0.5604, 0.2857], ["O", "2a", 0.4787, 0.3684, 0.538], ["N", "2a", 0.0395, 0.8797, 0.1789], ["Cl", "2a", 0.293, 0.1091, 0.9714]], "relaxed_in": "r²SCAN+rVV10", "starting_structure": "a measured one from the Crystallography Open Database"}, "ground_state": {"method": "r²SCAN+rVV10", "program": "our DFT code", "energy_above_hull_meV_per_atom": 153, "magnetic_order": "none"}, "run_times": {"this_property": ["Our DFT code, r²SCAN+rVV10 single point with Bader charges (58 atoms, 100 k-points): 39 s on 16 vCPUs (Intel Xeon)."]}}